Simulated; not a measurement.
{"material": "amorphous Ga₀.₅Ge₀.₅O₁.₅N₀.₁₇ on 4H-SiC", "family": "amorphous insulators on GaN and silicon carbide", "design": {"channel": "4H-SiC", "host": "Ge", "guest": "Ga", "share": 0.5, "nitrogen": 0.1}, "what": "one cell of amorphous Ga₀.₅Ge₀.₅O₁.₅N₀.₁₇", "formula": "Ga22Ge22N8O65", "method": "Quenched from the melt with the learned potential PET-MAD, which also gave the vibrations, and relaxed with its cell in r²SCAN (our DFT code). The gap with vibrations is from one snapshot, so its difference from the gap at rest is noisy. A gap is at Γ. It passes over one filled level for every 20 anions, and up to as many empty ones that are spread over fewer than ten atoms. The optical permittivity is from r²SCAN in VASP.", "check_against_measurements": {"summary": "Barriers for holes were compared with 18 photoemission values from three groups, mostly of simple oxides on GaN. A change of insulator within one group's values was 0.63 eV off, against 1.03 eV for predicting no change, but among the metal oxides alone it was hardly better than predicting no change. Barriers for electrons failed the same check (1.6 eV off, no better than no change), and oxynitrides, the interface's own dipole and the other properties are unchecked.", "properties": {"barrier for holes": {"bar": "missed, with an error in a change of 0.63 eV, where 0.5 was allowed and predicting no change gives 1.03", "least_change_taken_as_resolved": "0.65 eV"}}, "failed": {"barrier for electrons": "an error in a change of 1.63 eV, against a bar of 0.50 and 1.60 for predicting no change"}}, "caveats": ["By our own rule, a cell is partly crystallised if its cations' strongest Bragg peak is over half a perfect crystal's. Glassy ones have 0.15 to 0.4 of it, and some lie between.", "The hybrid's gaps of these glasses can miss those of real films by about 2 eV either way. Silica's is 9.9 eV against a measured 8.9 (Afanas'ev and Stesmans, 2000), and MgO's barriers on GaN are 2.3 eV for holes and 0.1 for electrons, against a measured 1.2 and 2.8 (Supardan and colleagues, 2019)."], "caution": "Some of these results are doubtful; see the notes after them.", "quench_ps": 15.0, "partly_crystallised": false, "density_g_cm3": 4.407, "optical_permittivity_zz": 27.568, "gap_ev": {"r2scan": 3.539, "hse06": 4.586, "dielectric_dependent_pbe0": 3.372, "dielectric_dependent_pbe0_with_vibrations": 3.236}, "cations": {"Ga": {"anions_around": 4.455, "median_bond_angstrom": 1.9}, "Ge": {"anions_around": 4.136, "median_bond_angstrom": 1.773}}, "largest_force_left_ev_angstrom": 0.044, "structure_from_learned_potential": {"lattice_angstrom": [[11.736, 0.0, 0.0], [0.0, 11.736, 0.0], [0.0, 0.0, 11.736]], "sites_fractional": [["O", 0.9257, 0.5475, 0.3405], ["Ga", 0.4385, 0.6476, 0.4574], ["O", 0.0423, 0.9076, 0.9589], ["O", 0.1416, 0.3041, 0.6245], ["Ga", 0.9181, 0.6402, 0.7512], ["O", 0.547, 0.3214, 0.0779], ["Ge", 0.2433, 0.9358, 0.6456], ["Ge", 0.8735, 0.2977, 0.0801], ["Ge", 0.7281, 0.8276, 0.8356], ["O", 0.8614, 0.3584, 0.2155], ["O", 0.2607, 0.7632, 0.9425], ["Ga", 0.8377, 0.1602, 0.7473], ["O", 0.4702, 0.2944, 0.318], ["Ge", 0.375, 0.4055, 0.3511], ["O", 0.784, 0.8041, 0.9755], ["O", 0.0065, 0.1284, 0.5437], ["Ga", 0.7745, 0.936, 0.6144], ["Ge", 0.5058, 0.236, 0.1886], ["N", 0.1437, 0.935, 0.7644], ["Ge", 0.9518, 0.6083, 0.4867], ["O", 0.0947, 0.3458, 0.8566], ["O", 0.4287, 0.9181, 0.0314], ["N", 0.4836, 0.6803, 0.6064], ["O", 0.5908, 0.1108, 0.1979], ["O", 0.1131, 0.6422, 0.2392], ["Ge", 0.2194, 0.7194, 0.3017], ["O", 0.6725, 0.5839, 0.9931], ["O", 0.5186, 0.0538, 0.6972], ["Ge", 0.1107, 0.2602, 0.9705], ["O", 0.6381, 0.8553, 0.631], ["O", 0.7585, 0.0927, 0.6232], ["Ge", 0.9251, 0.066, 0.4343], ["O", 0.9942, 0.2166, 0.0576], ["O", 0.9646, 0.1166, 0.8235], ["O", 0.011, 0.0367, 0.3186], ["O", 0.1682, 0.8448, 0.5531], ["O", 0.9486, 0.7177, 0.6181], ["Ga", 0.6967, 0.1719, 0.4965], ["Ge", 0.0843, 0.9368, 0.2354], ["O", 0.5997, 0.9001, 0.8608], ["O", 0.8269, 0.9081, 0.7607], ["Ge", 0.636, 0.6607, 0.6301], ["Ga", 0.0192, 0.8306, 0.5297], ["Ge", 0.2019, 0.4223, 0.1486], ["O", 0.3207, 0.726, 0.1815], ["Ga", 0.9463, 0.7919, 0.0117], ["Ga", 0.9615, 0.6896, 0.2464], ["Ge", 0.9666, 0.4059, 0.3103], ["O", 0.0382, 0.5279, 0.7375], ["O", 0.754, 0.7259, 0.2579], ["O", 0.8317, 0.5067, 0.7871], ["N", 0.3742, 0.8638, 0.7348], ["Ga", 0.3975, 0.8479, 0.8979], ["O", 0.2942, 0.6585, 0.4121], ["O", 0.3248, 0.4674, 0.2277], ["Ge", 0.0054, 0.2753, 0.5699], ["Ga", 0.4645, 0.7818, 0.2035], ["O", 0.8939, 0.662, 0.1003], ["O", 0.7213, 0.6936, 0.7582], ["O", 0.3894, 0.1352, 0.1447], ["O", 0.2818, 0.4895, 0.6437], ["Ga", 0.2777, 0.6418, 0.0464], ["Ga", 0.524, 0.9792, 0.3916], ["O", 0.2167, 0.6801, 0.7316], ["Ga", 0.5354, 0.3987, 0.569], ["Ga", 0.7433, 0.4689, 0.9118], ["N", 0.4183, 0.2972, 0.6146], ["O", 0.1733, 0.8586, 0.3274], ["O", 0.5514, 0.1205, 0.4643], ["O", 0.753, 0.2157, 0.0627], ["O", 0.4784, 0.9329, 0.2417], ["O", 0.1741, 0.5291, 0.0493], ["Ge", 0.4937, 0.0263, 0.1107], ["O", 0.1801, 0.0055, 0.1495], ["Ge", 0.1537, 0.566, 0.6519], ["Ga", 0.9617, 0.4001, 0.806], ["N", 0.8929, 0.3057, 0.6832], ["O", 0.9639, 0.7404, 0.4068], ["O", 0.876, 0.399, 0.9662], ["O", 0.411, 0.557, 0.0278], ["O", 0.7119, 0.1567, 0.8442], ["Ga", 0.777, 0.4164, 0.6284], ["N", 0.3343, 0.0235, 0.547], ["Ga", 0.5971, 0.0537, 0.8332], ["Ga", 0.3759, 0.6959, 0.7208], ["O", 0.5433, 0.1152, 0.9708], ["Ga", 0.7379, 0.7011, 0.1007], ["N", 0.2232, 0.2906, 0.0715], ["Ga", 0.1334, 0.7922, 0.8437], ["O", 0.9602, 0.3351, 0.441], ["O", 0.2617, 0.3562, 0.4318], ["O", 0.8974, 0.9341, 0.5122], ["O", 0.6382, 0.3626, 0.8793], ["Ge", 0.5272, 0.6309, 0.986], ["O", 0.9859, 0.8414, 0.1724], ["O", 0.4685, 0.4864, 0.4428], ["Ge", 0.6711, 0.7618, 0.3749], ["O", 0.9944, 0.7147, 0.8709], ["O", 0.0973, 0.5707, 0.5139], ["O", 0.8587, 0.5258, 0.5622], ["O", 0.6643, 0.9068, 0.4034], ["Ge", 0.2772, 0.3518, 0.5816], ["O", 0.6738, 0.32, 0.5444], ["O", 0.7053, 0.6796, 0.4952], ["Ga", 0.4376, 0.1433, 0.5815], ["O", 0.5694, 0.7333, 0.0945], ["O", 0.1675, 0.1194, 0.9393], ["Ga", 0.2363, 0.1365, 0.105], ["O", 0.5259, 0.7173, 0.3398], ["O", 0.479, 0.7043, 0.8617], ["O", 0.8037, 0.1363, 0.3916], ["Ge", 0.6374, 0.2448, 0.9725], ["O", 0.0984, 0.3885, 0.2504], ["Ge", 0.0698, 0.0233, 0.8658], ["Ge", 0.4962, 0.9071, 0.6414], ["O", 0.6348, 0.5033, 0.6459], ["N", 0.4187, 0.9304, 0.508]]}, "structure_after_r2scan": {"lattice_angstrom": [[11.53, -0.121, -0.094], [-0.121, 12.182, -0.011], [-0.094, -0.011, 11.495]], "sites_fractional": [["O", 0.9145, 0.5495, 0.3479], ["Ga", 0.4428, 0.6413, 0.4451], ["O", 0.0359, 0.9074, 0.9526], ["O", 0.1495, 0.2958, 0.6372], ["Ga", 0.9086, 0.6352, 0.7453], ["O", 0.5374, 0.3061, 0.0914], ["Ge", 0.2499, 0.9385, 0.6413], ["Ge", 0.8702, 0.2948, 0.0927], ["Ge", 0.7279, 0.8301, 0.8268], ["O", 0.8588, 0.356, 0.2293], ["O", 0.2557, 0.7578, 0.9367], ["Ga", 0.8399, 0.1689, 0.754], ["O", 0.4465, 0.2824, 0.3295], ["Ge", 0.3686, 0.4036, 0.3527], ["O", 0.7811, 0.8037, 0.9718], ["O", 0.0182, 0.14, 0.5321], ["Ga", 0.7778, 0.9495, 0.6141], ["Ge", 0.4961, 0.2231, 0.2041], ["N", 0.1525, 0.936, 0.7651], ["Ge", 0.9518, 0.6164, 0.4906], ["O", 0.0947, 0.346, 0.8652], ["O", 0.4243, 0.9106, 0.0316], ["N", 0.4899, 0.6761, 0.5962], ["O", 0.5797, 0.1033, 0.2263], ["O", 0.1008, 0.6395, 0.2374], ["Ge", 0.2159, 0.7121, 0.2956], ["O", 0.6672, 0.5799, 0.9883], ["O", 0.521, 0.0588, 0.7041], ["Ge", 0.1035, 0.2515, 0.9716], ["O", 0.6423, 0.8668, 0.6366], ["O", 0.7677, 0.1016, 0.6225], ["Ge", 0.9327, 0.0666, 0.4296], ["O", 0.9838, 0.2101, 0.0582], ["O", 0.9747, 0.1175, 0.8142], ["O", 0.0181, 0.0258, 0.3166], ["O", 0.1711, 0.8561, 0.543], ["O", 0.9656, 0.7207, 0.6208], ["Ga", 0.7081, 0.1809, 0.4933], ["Ge", 0.0871, 0.9281, 0.2308], ["O", 0.6008, 0.9011, 0.8631], ["O", 0.8316, 0.9149, 0.7618], ["Ge", 0.642, 0.6513, 0.6228], ["Ga", 0.019, 0.8348, 0.528], ["Ge", 0.1977, 0.4177, 0.1461], ["O", 0.3168, 0.7131, 0.1735], ["Ga", 0.9442, 0.7891, 0.0059], ["Ga", 0.9494, 0.6914, 0.2443], ["Ge", 0.9652, 0.4155, 0.3211], ["O", 0.0401, 0.5304, 0.7464], ["O", 0.7588, 0.7347, 0.2527], ["O", 0.8291, 0.5005, 0.7969], ["N", 0.3784, 0.8634, 0.7251], ["Ga", 0.3966, 0.8438, 0.893], ["O", 0.2924, 0.6561, 0.4107], ["O", 0.3253, 0.4632, 0.224], ["Ge", 0.0098, 0.277, 0.577], ["Ga", 0.459, 0.7827, 0.1913], ["O", 0.8888, 0.659, 0.0935], ["O", 0.7325, 0.6965, 0.7495], ["O", 0.3843, 0.1244, 0.1465], ["O", 0.2817, 0.4879, 0.6552], ["Ga", 0.2679, 0.6335, 0.0341], ["Ga", 0.5343, 0.9923, 0.3833], ["O", 0.2183, 0.6858, 0.7181], ["Ga", 0.5419, 0.3972, 0.5624], ["Ga", 0.7383, 0.4613, 0.9214], ["N", 0.424, 0.2989, 0.6131], ["O", 0.1817, 0.8499, 0.3164], ["O", 0.5605, 0.1266, 0.4686], ["O", 0.7455, 0.2148, 0.0815], ["O", 0.4803, 0.9251, 0.24], ["O", 0.1656, 0.5198, 0.0459], ["Ge", 0.4909, 0.0195, 0.1139], ["O", 0.1785, 0.0008, 0.1431], ["Ge", 0.1548, 0.5656, 0.6544], ["Ga", 0.9634, 0.4071, 0.8162], ["N", 0.8971, 0.3096, 0.6899], ["O", 0.9622, 0.742, 0.4055], ["O", 0.8726, 0.3947, 0.9793], ["O", 0.4004, 0.5526, 0.0082], ["O", 0.7159, 0.1577, 0.8538], ["Ga", 0.786, 0.4187, 0.6288], ["N", 0.338, 0.0313, 0.5431], ["Ga", 0.6048, 0.0501, 0.842], ["Ga", 0.3806, 0.7026, 0.707], ["O", 0.5461, 0.1063, 0.9813], ["Ga", 0.7329, 0.7011, 0.0928], ["N", 0.2149, 0.2837, 0.0808], ["Ga", 0.1303, 0.7924, 0.8342], ["O", 0.9571, 0.3561, 0.4601], ["O", 0.2531, 0.3693, 0.4407], ["O", 0.9041, 0.9422, 0.5138], ["O", 0.6316, 0.3547, 0.8896], ["Ge", 0.5211, 0.6268, 0.9753], ["O", 0.9838, 0.8361, 0.1675], ["O", 0.4737, 0.4842, 0.4346], ["Ge", 0.6725, 0.7694, 0.371], ["O", 0.9913, 0.7153, 0.866], ["O", 0.0942, 0.565, 0.5139], ["O", 0.8566, 0.5479, 0.586], ["O", 0.6682, 0.9093, 0.4041], ["Ge", 0.2807, 0.3549, 0.5918], ["O", 0.684, 0.3257, 0.5358], ["O", 0.7132, 0.6873, 0.4906], ["Ga", 0.4437, 0.149, 0.5831], ["O", 0.5643, 0.7269, 0.0859], ["O", 0.1656, 0.1188, 0.9416], ["Ga", 0.2294, 0.1335, 0.1084], ["O", 0.5273, 0.719, 0.331], ["O", 0.4777, 0.7071, 0.8524], ["O", 0.8117, 0.1372, 0.3857], ["Ge", 0.6313, 0.2408, 0.9837], ["O", 0.0947, 0.3933, 0.255], ["Ge", 0.0705, 0.0193, 0.8628], ["Ge", 0.5015, 0.9204, 0.6384], ["O", 0.6386, 0.5014, 0.6421], ["N", 0.4234, 0.9447, 0.5012]]}, "notes_on_the_results": {"known_limit": "Against 12 measured cases on GaN and SiC, ten of this method's conduction edges were within about 0.8 eV, as often high as low. MgO's was about 3 eV too low, and that of an oxide of Al and Ti 1.5 eV too high. So a change in the barrier for electrons between insulators was no better than predicting none. "}, "run_times": ["r²SCAN and HSE06 on the channel's crystal in our DFT code (8 atoms): 8 s on 16 vCPUs (Intel Xeon).", "melt, quench and vibrations of the glass with PET-MAD, 6 runs (117 atoms): 1,190 to 2,198 s each on 4 vCPUs (AMD EPYC, Intel Xeon).", "r²SCAN relaxation of the glass in our DFT code, 6 runs (117 atoms): 355 to 1,028 s each on 16 vCPUs (Intel Xeon).", "levels of the glass in our DFT code, once with HSE06 and twice with dielectric-dependent PBE0, 6 runs (117 atoms): 495 to 1,225 s each on 16 vCPUs (Intel Xeon).", "melt and quench of the insulator on the channel with PET-MAD, 10 runs (291 atoms): 670 to 5,398 s each on 16 vCPUs (AMD EPYC, Intel Xeon).", "r²SCAN relaxation of the stack in our DFT code, 10 runs (387 atoms): 245 to 1,407 s each on 16 vCPUs (Intel Xeon)."]}